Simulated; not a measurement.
{"formula": "C13H17NO3S3", "space_group": "P-1", "property": "effective masses", "method": {"name": "r²SCAN+rVV10 without spin–orbit coupling or phonons, as the bare bands' conductivity masses, averaged over each edge's carriers at 300 K", "program": "The DFT code and BoltzTraP2 26.3.1"}, "notes": ["A carrier's mass is the harmonic mean over directions.", "The distance to the next band is the least at one k-point, among the states within 0.1 eV of the edge.", "A density-of-states mass gives the effective density of states at 300 K, and can lie under the conductivity mass where a band isn't parabolic.", "Values are capped at 50 mₑ. A heavier mass is only rough, and the interpolation's noise can make it far too light.", "Coordinates of k are in the reciprocal axes of the conventional cell.", "The remaining notes are on the crystal's structure and ground state.", "In a crystal of molecules, the gap in r²SCAN+rVV10 was typically 35 to 45% narrower than by G₀W₀ in our tests."], "caution": "Some of these results are doubtful; see the notes after them.", "values": {"electron_mass_mₑ": 2.1, "electron_masses_by_direction_mₑ": {"along a": 0.71, "at 2° from the normal to the ac plane": "over 50", "at 8° from c": "over 50"}, "electron_density_of_states_mass_mₑ": 6.2, "effective_density_of_conduction_states_at_300_K_per_cm3": 3.9e+20, "conduction_bottom_at": "zone-boundary point k = (0.5, 0, −0.5)", "distance_to_the_next_conduction_band_eV": 0.0, "hole_mass_mₑ": "over 50", "hole_masses_by_direction_mₑ": {"at 19° from the normal to the ab plane": "over 50", "at 16° from a": "over 50", "normal to the ac plane": "over 50"}, "hole_density_of_states_mass_mₑ": 17, "effective_density_of_valence_states_at_300_K_per_cm3": 1.8e+21, "valence_top_at": "zone-boundary point k = (0, 0.5, −0.5)", "distance_to_the_next_valence_band_eV": 0.13}, "structure": {"cell": {"a": 6.281, "b": 10.308, "c": 11.204, "alpha": 99.05, "beta": 97.81, "gamma": 98.08}, "sites": [["C", "2i", 0.0221, 0.2235, 0.4662], ["C", "2i", 0.0035, 0.4067, 0.8565], ["C", "2i", 0.0333, 0.2331, 0.9778], ["C", "2i", 0.0872, 0.7928, 0.6675], ["C", "2i", 0.1402, 0.8161, 0.4513], ["C", "2i", 0.1279, 0.3423, 0.932], ["C", "2i", 0.1923, 0.8065, 0.0501], ["C", "2i", 0.2203, 0.6382, 0.174], ["C", "2i", 0.1744, 0.1588, 0.0509], ["C", "2i", 0.2673, 0.7086, 0.6765], ["C", "2i", 0.3198, 0.7436, 0.1267], ["C", "2i", 0.3456, 0.7526, 0.4694], ["C", "2i", 0.4378, 0.7659, 0.606], ["H", "2i", 0.0341, 0.2328, 0.2752], ["H", "2i", 0.0607, 0.7907, 0.3557], ["H", "2i", 0.0791, 0.4903, 0.8207], ["H", "2i", 0.1495, 0.1607, 0.4713], ["H", "2i", 0.0792, 0.0887, 0.0946], ["H", "2i", 0.1893, 0.9242, 0.4714], ["H", "2i", 0.2189, 0.3705, 0.5778], ["H", "2i", 0.2688, 0.8889, 0.013], ["H", "2i", 0.2019, 0.6046, 0.6358], ["H", "2i", 0.1809, 0.5501, 0.4319], ["H", "2i", 0.2647, 0.1015, 0.9907], ["H", "2i", 0.3023, 0.3763, 0.9553], ["H", "2i", 0.2934, 0.2268, 0.121], ["H", "2i", 0.3384, 0.7123, 0.7716], ["H", "2i", 0.4944, 0.7761, 0.1505], ["H", "2i", 0.4696, 0.8031, 0.4251], ["H", "2i", 0.4176, 0.2815, 0.3834], ["O", "2i", 0.1186, 0.361, 0.5011], ["O", "2i", 0.3024, 0.4219, 0.2499], ["O", "2i", 0.4011, 0.3815, 0.7165], ["N", "2i", 0.3117, 0.6102, 0.4142], ["S", "2i", 0.2153, 0.9655, 0.7284], ["S", "2i", 0.3719, 0.5638, 0.2797], ["S", "2i", 0.4771, 0.0594, 0.3214]], "relaxed_in": "r²SCAN+rVV10", "starting_structure": "a measured one from the Crystallography Open Database"}, "ground_state": {"method": "r²SCAN+rVV10", "program": "dft", "energy_above_hull_meV_per_atom": 173, "magnetic_order": "none"}, "notes_on_the_results": {"notes": ["Electrons, whose edge lies at the zone-boundary point k = (0.5, 0, −0.5): 0.71 mₑ along a, 130 at 2° from the normal to the ac plane and 190 at 8° from c, with a harmonic mean of 2.10. Their density-of-states mass, with all bands and valleys, is 6.20 mₑ. At the edge's own wavevector, the next band lies 0.03 eV higher. Among the states within 0.1 eV of the edge, that vertical distance falls to zero.", "Holes, whose edge lies at the zone-boundary point k = (0, 0.5, −0.5): 76 mₑ at 19° from the normal to the ab plane, 120 at 16° from a and 800 normal to the ac plane, with a harmonic mean of 130. Their density-of-states mass, with all bands and valleys, is 17.3 mₑ. At the edge's own wavevector, the next band lies 0.24 eV lower. Among the states within 0.1 eV of the edge, that vertical distance falls to about 0.13 eV.", "The remaining notes are on the crystal's structure and ground state.", "Its volume ends 16% smaller and its cell's c ends 7% shorter than in the measured structure from which it began. The calculation leaves out thermal and zero-point expansion."], "on_the_method": {"known_error": "We have no test on crystals of molecules or on bands as narrow as its holes', whose masses depend strongly on the functional, and whose real carriers often hop as small polarons."}}, "run_times": {"this_property": ["r²SCAN+rVV10 single point with band energies, 6 runs (74 atoms, 16 k-points): from 8 s (bands at 2 k-points) to 2.3 min (bands at 320 k-points) on 16 vCPUs, summing to 5.0 min.", "BoltzTraP2, band interpolation and Boltzmann transport (74 atoms, 6 bands, 417 irreducible k-points): 3 s on 4 vCPUs (Intel Xeon).", "Together these used 79 vCPU-minutes."]}}